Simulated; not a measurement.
{"formula": "Sc0.25Mn0.75B2", "space_group": "P6/mmm", "property": "random alloy", "of": {"alloy": "Sc1-xMnxB2", "x": 0.75}, "method": {"name": "r²SCAN on a special quasirandom cell of 60 atoms, at 0 K and without the entropy of mixing", "program": "The DFT code, and icet 4.0 for the arrangement", "known_error": "We have no test on such alloys, and in our tests on eight alloys of two metals, the mixing energy missed the measured or fitted one by 17 meV per atom on average, and by 48 in Cu–Au."}, "notes": ["In our tests on metals, r²SCAN made strong magnets' moments 14% too large on average, and gave moments to many that have no magnetic order, which can also shift a mixing energy.", "The distances are means over each shared site's 12 nearest atoms.", "Our list of phases has no other structure of this formula, so none was compared."], "structure": {"cell": {"a": 3.035, "c": 3.196}, "sites": [[{"Sc": 0.25, "Mn": 0.75}, "1a", 0, 0, 0], ["B", "2d", "1/3", "2/3", 0.5]], "relaxed_in": "r²SCAN", "starting_structure": "one between the relaxed ScB2 and MnB2, both begun in the structure of ScB2, which is a measured one from the Crystallography Open Database"}, "values": {"mixing_energy_meV_per_atom": 31.9, "interaction_parameter_eV_per_shared_site": 0.51, "formation_energy_eV_per_atom": -0.446, "net_spin_moment_μB_per_atom": null, "mean_sizes_of_spin_moments_in_atomic_spheres_μB": {"Mn": 3.05}, "density_g_per_cm3": 4.82, "volume_Å3_per_atom": 8.5, "volume_above_vegards_law_percent": 1.3, "mean_nearest_neighbour_distances_Å": {"Sc–B": 2.4, "Mn–B": 2.36}}, "ground_state": {"method": "r²SCAN", "program": "dft", "energy_above_hull_meV_per_atom": 79}, "notes_on_the_results": {"notes": ["Among measured and predicted phases the hull is of ScMnB4 (Pbam), MnB4 (Pnnm) and MnB (Pnma), and lies 47 meV per atom below the end members in this structure, from which the mixing energy is taken.", "The mixing energy takes the end members on the cell's own k-points, and would be 32.0 meV per atom with them on their usual meshes. In our tests on small cells of metals, the k-points left errors of up to 4 meV per atom in the mixing energy.", "The cell's spins were started in the antiferromagnetic order that was found for MnB2. No other start was tried, so a lower state may exist, and a real alloy's spins may be disordered. The mixing energy is taken from each end member's own lowest state, which for ScB2 has no moments.", "The cell's net moment of 0.05 μB per atom doesn't count as a value, since it depends on how this one arrangement shares the atoms between the two directions of spin.", "The structure is the supercell's average, in ScB2's symmetry, and the atoms lie up to 0.11 Å from its sites. A learned potential took the relaxation's first steps, and DFT finished it.", "The formation energy is relative to antiferromagnetic δ-Mn (lower in r²SCAN than its usual form), hcp Sc (ferromagnetic in r²SCAN, unlike the real metal; the moments lower it by about 40 meV per atom) and α-rhombohedral B."]}, "run_times": {"this_property": ["r²SCAN single point, 17 runs: from 3 s (3 atoms, 1,210 k-points, light settings) to 32 s (3 atoms, 3,600 k-points) on 4 vCPUs (AMD EPYC), summing to 2.5 min.", "r²SCAN single point, 2 runs (spin-polarised): 19 s (6 atoms, 1,800 k-points) and 5.0 min (60 atoms, 180 k-points) on 16 vCPUs (AMD EPYC).", "r²SCAN relaxation, 5 runs: from 6 s (3 atoms, 1,584 k-points, 6 steps) to 16 s (3 atoms, 1,911 k-points, spin-polarised, 9 steps) on 4 vCPUs (AMD EPYC), summing to 54 s.", "r²SCAN relaxation, 4 runs (spin-polarised): from 10 s (6 atoms, 800 k-points, 7 steps) to 6.9 min (60 atoms, 100 k-points, 5 steps) on 16 vCPUs (AMD EPYC), summing to 7.5 min.", "r²SCAN single point with band energies, 3 runs: from 6 s (3 atoms, 1,617 k-points, bands at 500 k-points) to 12 s (6 atoms, 2,048 k-points, bands at 40 k-points, spin-polarised) on 4 vCPUs (AMD EPYC), summing to 30 s.", "r²SCAN single point with band energies, 2 runs (6 atoms, 2,048 k-points, spin-polarised): 9 s (bands at 330 k-points) and 9 s (bands at 1,046 k-points) on 16 vCPUs (AMD EPYC).", "The learned potential PET-OMat, first guess at the structure, which DFT may not use (3 atoms): 6 s on 4 vCPUs (Intel Xeon).", "The learned potential PET-OMat, relaxations of the shaken end members, with the choice of their supercell (60 atoms): 21 s on 4 vCPUs (Intel Xeon).", "icet and the learned potential PET-OMat, search for a special quasirandom structure, and its relaxation to start DFT from (60 atoms): 48 s on 4 vCPUs (AMD EPYC).", "Together these used 3.8 vCPU-hours.", "Its runs, timed or not, include those on its pure end members."]}}